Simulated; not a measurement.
{"formula": "YPt3Zn2", "space_group": "P6_3/mmc", "property": "orbital make-up of the electronic states", "method": {"name": "r²SCAN, with Löwdin's projections of the states", "program": "our DFT code", "known_error": "In our tests on 61 crystals, our DFT code and VASP agreed within 0.05 eV on a centre and 1 point on a share nine times in ten, but another choice of orbitals often changes a share by 10 to 60% of itself, and typically moves a centre by 0.1 eV, or by 0.3 for an early metal's d and 0.7 for a metal's p."}, "notes": ["Our DFT code projects the states on free atoms' orbitals, made orthogonal by Löwdin's method, and our own script averages over energy, so counts and shares are approximate.", "A shell's centre is the mean energy of the middle 80% of its filled states, over all its element's atoms, and its marks are the means around their 10% and 90% points. Its count includes its share of the bonds, so a formally empty shell has one too.", "In our tests against measurement (in arXiv:1505.05245 and arXiv:2007.11150), r²SCAN put the d states of Zn and Cd 1.6 to 3.2 eV too high.", "Energies are from the Fermi level, and states are counted down to −12 eV, or −17 for Y 4d and Zn 3d. A shell may have gaps between its marks, so its centre is a mean and needn't be a level. Weight in a distant band can pull a mark far out, and the centre too.", "Densities of states are of both spins, and are converged to about 5%, except beside narrow peaks and in dips. Those at the Fermi level are averaged over about 0.1 eV, so beside a steep edge they take in its tail.", "The d shell of Y is wide enough to take in part of the neighbours' states, so its weight in the filled states and at the Fermi level can be too high.", "These states are calculated without spin–orbit coupling, which would split Pt 5d."], "caution": "Some of these results are doubtful; see the notes after them.", "structure": {"cell": {"a": 4.358, "c": 12.324}, "sites": [["Y", "2b", 0, 0, 0.25], ["Pt", "2a", 0, 0, 0], ["Pt", "4f", "1/3", "2/3", 0.1295], ["Zn", "4f", "1/3", "2/3", 0.5805]], "relaxed_in": "r²SCAN", "starting_structure": "a guess, made by putting other elements into another crystal's structure, and relaxing or resizing it with learned potentials"}, "values": {"filled_shells": {"Y 4d": {"electrons_per_atom": 2.1, "centre_eV": -3.1, "lower_mark_eV": -6.1, "upper_mark_eV": -0.6}, "Pt 5d": {"electrons_per_atom": 9.2, "centre_eV": -3.29, "lower_mark_eV": -5.5, "upper_mark_eV": -1.7}, "Zn 3d": {"electrons_per_atom": 10.0, "centre_eV": -7.31, "lower_mark_eV": -7.6, "upper_mark_eV": -6.3}}, "states_at_the_fermi_level_per_eV_per_atom": 0.39, "mean_states_per_eV_per_atom_in_ranges_from_the_fermi_level": {"−1.5 to 0 eV": 0.4, "−0.3 to 0 eV": 0.29, "0 to 0.3 eV": 0.41, "0 to 1.5 eV": 0.35}, "shares_at_the_fermi_level_percent": {"Pt 5d": 24, "Y 4d": 21, "Zn 3d": 1, "the rest": 53}, "states_at_the_fermi_level_per_eV_per_atom_of_its_element": {"Y 4d": 0.5, "Pt 5d": 0.19, "Zn 3d": 0.012}}, "ground_state": {"method": "r²SCAN", "program": "our DFT code", "energy_above_hull_meV_per_atom": 15, "magnetic_order": "none"}, "notes_on_the_results": {"notes": ["Within 1.5 eV of the Fermi level the density of states, per eV and atom and averaged over about 0.1 eV, is highest (0.74) at the lower end of that range. Within 1.5 eV of the Fermi level it is lowest (0.23) at −1.00 eV.", "The rest of the states lies in shells that aren't named, such as most elements' outer s, or in no orbital, as between the atoms. At the Fermi level it is so large that the named shells are a poor description. Most metals' empty p shells aren't projected on, so their neighbours' counts and shares take in part of that weight."]}, "run_times": {"this_property": ["Our DFT code, r²SCAN single point with density of states (12 atoms, 300 k-points, 1,734-point k-mesh for the density of states): 18 s on 16 vCPUs (AMD EPYC)."]}}